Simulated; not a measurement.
{"formula": "La2CoGa6", "space_group": "Fm-3m", "property": "surface energy and work function", "of": {"face": "(1 1 0)", "termination": "2 Ga, with La2CoGa2 at 1.38 Å beneath it as cut"}, "method": {"name": "r²SCAN on a slab", "program": "dft", "known_error": "In our r²SCAN tests on four faces of Fe and Ni, work functions were 0.25 to 1.0 eV too low, and Fe's mean surface energy matched measurement; other magnets' are untested."}, "notes": ["The slab was started in the crystal's magnetic order, and no other was tried at the face.", "The surface stress is rough: in our test on one face of a metal, it went from 0.8 to 1.9 N/m with the mesh and the thickness.", "The moments are sizes, for each element's outermost atoms, however deep those lie. Each is within a sphere whose radius is about 0.4 of its atom's shortest bond, so a change in that bond at the face changes the value by that alone.", "The cut breaks 21.5 La–Ga (3.15 Å) and 7.2 Co–Ga (2.49 Å) bonds per nm², for the two new faces together.", "The slab is bare and stoichiometric. A learned potential (PET-OMat) chose its cut and starting positions, from which r²SCAN relaxed it. A reconstruction may have been missed, and no other thickness was tried.", "The remaining notes are on the crystal's structure and ground state.", "r²SCAN puts the magnetic metals Cr, Fe and Co too low in energy beside many of their compounds, so one that has been made can seem unstable, most of all where that element is among its competing phases."], "caution": "The crystal's structure or ground state is in some doubt; see the notes after the results.", "structure": {"cell": {"a": 8.884}, "sites": [["La", "8c", 0.25, 0.25, 0.25], ["Co", "4a", 0, 0, 0], ["Ga", "24e", 0.2802, 0, 0]], "relaxed_in": "r²SCAN", "starting_structure": "a calculated one from the Alexandria database", "slab": {"atoms": 36, "thickness_A": 12.6, "surface_cell": {"a": 6.28, "b": 8.88, "gamma": 90.0}}}, "values": {"surface_energy_J_per_m2": 1.09, "work_function_eV": 3.91, "tensile_surface_stress_averaged_over_directions_N_per_m": 0.4, "outer_atoms_move_out_from_slab_middle_A": {"Ga": -0.11}, "moment_within_spheres_of_topmost_atoms_μB": {"Co": 1.64}, "their_moment_within_spheres_in_the_crystal_μB": {"Co": 0.6}}, "ground_state": {"method": "r²SCAN", "program": "dft", "energy_above_hull_meV_per_atom": 69, "magnetic_order": "antiferromagnetic", "kind_of_order_is_decided_in_this_method": false}, "notes_on_the_results": {"notes": ["The remaining notes are on the crystal's structure and ground state.", "The magnetic order is undecided, since the lowest states are too close to rank with confidence. Only some starts reach its moments, and DFT often gives such a metal moments that the real one lacks, so this one's may not be real."]}, "run_times": {"this_property": ["The learned potential PET-OMat, first guess at the structure, which DFT may not use (18 atoms): 8 s on 4 vCPUs (AMD EPYC).", "The learned potential PET-OMat, screening and relaxations of candidate slabs, 4 runs (at most 96 atoms): from 45 s (1 face) to 97 s (6 faces) on 16 vCPUs, summing to 4.3 min.", "r²SCAN relaxation in a fixed cell, 4 runs (spin-polarised, cell with vacuum): from 80 s (36 atoms, 24 k-points, 5 steps) to 13 min (72 atoms, 18 k-points, 9 steps) on 16 vCPUs (AMD EPYC), summing to 19 min.", "r²SCAN single point, 8 runs (spin-polarised): from 36 s (18 atoms, 648 k-points) to 8.8 min (72 atoms, 45 k-points, cell with vacuum) on 16 vCPUs, summing to 19 min.", "Together these used 11 vCPU-hours.", "These runs were for 4 cuts of its faces together."]}}